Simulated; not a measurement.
{"material": "amorphous Ba₀.₉Al₀.₁O₁.₀₅ on 3C-SiC", "family": "amorphous insulators on silicon, germanium and other cubic channels", "design": {"channel": "3C-SiC", "host": "Ba", "guest": "Al", "share": 0.1, "nitrogen": 0}, "what": "one cell of amorphous Ba₀.₉Al₀.₁O₁.₀₅", "formula": "Al4Ba40O46", "method": "Quenched from the melt with the learned potential PET-MAD, which also gave the vibrations, and relaxed with its cell in r²SCAN (our DFT code). The gap with vibrations is from one snapshot, so its difference from the gap at rest is noisy. A gap is at Γ. It passes over one filled level for every 20 anions, and up to as many empty ones that are spread over fewer than ten atoms. Our DFT code is version 0.2.0, and VASP is version 6.6.1, in our patched build r10. PET-MAD gives forces in two ways, as the gradient of its energy and by a quicker direct prediction, which needn't agree with it. This cell was quenched with the gradient, and the glasses in the method's own check against measurements with the direct forces. The optical permittivity is from r²SCAN in VASP.", "check_against_measurements": {"summary": "This method failed its check, against internal photoemission from one group on 12 channels and photoemission from seven groups on silicon. Between channels, a change in the insulator's conduction edge over the channel's valence edge was 0.68 eV off (root mean square), where 0.5 was allowed and predicting no change gives 0.70. A change of insulator was 0.69 eV off for electrons, against 0.64, and 0.87 for holes, against 0.92. Without silica, both were about twice as far off as predicting no change. Against internal photoemission, the conduction edges of insulators other than silica lay 0.5 eV too low on silicon, on average, and 0.5 eV too high on germanium. Barriers for holes were 0.7 eV too high on average, and Al₂O₃'s and HfO₂'s on silicon 0.9 to 2.3 eV too high. Nine of the alloy channels weren't compared, SiGe among them. The channel's gap, which the barrier for electrons subtracts, is unchecked, as are the density, the permittivity and the bonds.", "properties": {}}, "caveats": ["By our own rule, a cell is partly crystallised if its cations' strongest Bragg peak is over half a perfect crystal's. Glassy ones have 0.15 to 0.4 of it, and some lie between.", "The hybrid's gaps of these glasses can miss those of real films by about 2 eV either way. Silica's is 9.9 eV against a measured 8.9 (Afanas'ev and Stesmans, 2000)."], "quench_ps": 13.8, "partly_crystallised": false, "density_g_cm3": 5.119, "optical_permittivity_zz": 3.579, "gap_ev": {"r2scan": 2.422, "hse06": 3.32, "dielectric_dependent_pbe0": 4.277, "dielectric_dependent_pbe0_with_vibrations": 4.088}, "cations": {"Al": {"anions_around": 4.0, "median_bond_angstrom": 1.779}, "Ba": {"anions_around": 4.925, "median_bond_angstrom": 2.668}}, "largest_force_left_ev_angstrom": 0.031, "structure_from_learned_potential": {"lattice_angstrom": [[12.629, 0.0, 0.0], [0.0, 12.629, 0.0], [0.0, 0.0, 12.629]], "sites_fractional": [["Ba", 0.0599, 0.7628, 0.4773], ["Al", 0.8098, 0.1926, 0.4773], ["Ba", 0.6772, 0.4067, 0.5709], ["O", 0.7741, 0.6896, 0.1943], ["Ba", 0.0624, 0.1415, 0.5114], ["Ba", 0.9645, 0.1768, 0.1857], ["O", 0.3987, 0.2045, 0.8976], ["O", 0.8977, 0.1796, 0.3697], ["Ba", 0.2135, 0.0533, 0.3125], ["Ba", 0.2829, 0.3312, 0.2135], ["Ba", 0.2804, 0.9347, 0.5845], ["Ba", 0.7082, 0.3625, 0.2701], ["O", 0.8887, 0.5413, 0.954], ["O", 0.2418, 0.6583, 0.4776], ["Ba", 0.1376, 0.4651, 0.9428], ["Ba", 0.6956, 0.9363, 0.5813], ["O", 0.1385, 0.6746, 0.0042], ["Ba", 0.8051, 0.3306, 0.0144], ["O", 0.791, 0.435, 0.7694], ["O", 0.0968, 0.7877, 0.6974], ["O", 0.7763, 0.4858, 0.4111], ["Ba", 0.737, 0.9098, 0.8959], ["Ba", 0.2502, 0.8438, 0.8577], ["Ba", 0.442, 0.5712, 0.4748], ["O", 0.8352, 0.0775, 0.5561], ["Ba", 0.7233, 0.6793, 0.3986], ["Ba", 0.385, 0.621, 0.9335], ["O", 0.576, 0.9229, 0.1008], ["O", 0.506, 0.4914, 0.8619], ["Ba", 0.0696, 0.9199, 0.0616], ["O", 0.0885, 0.5935, 0.314], ["Ba", 0.4934, 0.8499, 0.2893], ["Ba", 0.9651, 0.3966, 0.3855], ["O", 0.0319, 0.1477, 0.7119], ["Ba", 0.6199, 0.105, 0.2288], ["O", 0.4638, 0.2336, 0.1808], ["O", 0.2823, 0.1241, 0.504], ["Ba", 0.8285, 0.6386, 0.6405], ["O", 0.4898, 0.9498, 0.5968], ["O", 0.6859, 0.9181, 0.3379], ["O", 0.1429, 0.2438, 0.331], ["O", 0.2883, 0.4803, 0.3473], ["Ba", 0.9799, 0.7148, 0.873], ["Ba", 0.4146, 0.3596, 0.7518], ["O", 0.4094, 0.7645, 0.1024], ["O", 0.6966, 0.036, 0.7604], ["O", 0.9743, 0.3464, 0.8729], ["Ba", 0.5936, 0.6213, 0.1436], ["Ba", 0.2775, 0.3239, 0.495], ["Ba", 0.6847, 0.5732, 0.8892], ["O", 0.4345, 0.9143, 0.9224], ["Ba", 0.0449, 0.3611, 0.6731], ["Ba", 0.8875, 0.9617, 0.3889], ["O", 0.4632, 0.3686, 0.5527], ["O", 0.2662, 0.0105, 0.7639], ["O", 0.8641, 0.2949, 0.5586], ["O", 0.9451, 0.9173, 0.9046], ["O", 0.2224, 0.4058, 0.7683], ["O", 0.5741, 0.7385, 0.9535], ["Al", 0.4988, 0.8376, 0.0193], ["Ba", 0.1843, 0.1618, 0.8563], ["O", 0.9015, 0.3871, 0.1862], ["O", 0.7662, 0.1785, 0.1294], ["Ba", 0.8349, 0.1934, 0.7381], ["Ba", 0.1933, 0.6062, 0.6725], ["Al", 0.9084, 0.4653, 0.838], ["Ba", 0.4806, 0.1185, 0.4678], ["O", 0.6257, 0.624, 0.5921], ["Ba", 0.9339, 0.5802, 0.155], ["O", 0.6545, 0.4436, 0.0826], ["O", 0.7671, 0.7546, 0.7809], ["O", 0.4049, 0.0225, 0.3067], ["Ba", 0.9743, 0.9453, 0.7041], ["O", 0.3485, 0.7057, 0.7543], ["O", 0.535, 0.6506, 0.3286], ["Ba", 0.2538, 0.6387, 0.177], ["O", 0.3024, 0.474, 0.0667], ["O", 0.9959, 0.5414, 0.7578], ["Ba", 0.4831, 0.3521, 0.0217], ["O", 0.9552, 0.9668, 0.2017], ["Al", 0.1829, 0.5501, 0.4085], ["O", 0.6783, 0.2153, 0.4363], ["Ba", 0.3848, 0.072, 0.0712], ["O", 0.1236, 0.4689, 0.5083], ["O", 0.1849, 0.0801, 0.0665], ["Ba", 0.7711, 0.8794, 0.1617], ["O", 0.864, 0.7988, 0.5228], ["Ba", 0.4763, 0.0532, 0.7856], ["Ba", 0.5367, 0.7512, 0.7177], ["O", 0.095, 0.9532, 0.4634]]}, "structure_after_r2scan": {"lattice_angstrom": [[12.167, -0.561, -0.292], [-0.561, 13.003, -0.326], [-0.292, -0.326, 13.035]], "sites_fractional": [["Ba", 0.0501, 0.7522, 0.4643], ["Al", 0.8176, 0.1709, 0.4908], ["Ba", 0.679, 0.3806, 0.563], ["O", 0.781, 0.6794, 0.1992], ["Ba", 0.0842, 0.1346, 0.5294], ["Ba", 0.9531, 0.18, 0.1988], ["O", 0.4147, 0.2234, 0.8583], ["O", 0.8687, 0.1525, 0.3685], ["Ba", 0.225, 0.055, 0.3264], ["Ba", 0.223, 0.3478, 0.1878], ["Ba", 0.2775, 0.8808, 0.6101], ["Ba", 0.6219, 0.3654, 0.2543], ["O", 0.8827, 0.5265, 0.936], ["O", 0.2368, 0.6576, 0.4795], ["Ba", 0.0907, 0.4546, 0.9548], ["Ba", 0.6893, 0.9112, 0.5617], ["O", 0.0978, 0.6851, 0.0527], ["Ba", 0.8016, 0.3411, 0.021], ["O", 0.7482, 0.4722, 0.7449], ["O", 0.077, 0.7682, 0.6704], ["O", 0.7589, 0.4739, 0.415], ["Ba", 0.775, 0.905, 0.9012], ["Ba", 0.2727, 0.8635, 0.9002], ["Ba", 0.4476, 0.599, 0.4769], ["O", 0.856, 0.0609, 0.5557], ["Ba", 0.7255, 0.6688, 0.386], ["Ba", 0.3431, 0.6077, 0.9091], ["O", 0.5697, 0.94, 0.1298], ["O", 0.4937, 0.5126, 0.8743], ["Ba", 0.0737, 0.9067, 0.0741], ["O", 0.0534, 0.5788, 0.3366], ["Ba", 0.4884, 0.852, 0.2882], ["Ba", 0.9402, 0.392, 0.3919], ["O", 0.0571, 0.1493, 0.7185], ["Ba", 0.6621, 0.0952, 0.2817], ["O", 0.4251, 0.2783, 0.1794], ["O", 0.2887, 0.1525, 0.5], ["Ba", 0.8091, 0.6469, 0.637], ["O", 0.4832, 0.9371, 0.6147], ["O", 0.6886, 0.9059, 0.3452], ["O", 0.1344, 0.2198, 0.3145], ["O", 0.2674, 0.4957, 0.3253], ["Ba", 0.992, 0.7037, 0.8659], ["Ba", 0.4127, 0.3812, 0.7362], ["O", 0.4124, 0.7629, 0.0774], ["O", 0.7136, 0.0029, 0.7613], ["O", 0.9172, 0.3395, 0.833], ["Ba", 0.5762, 0.6205, 0.1311], ["Ba", 0.3001, 0.3341, 0.442], ["Ba", 0.6876, 0.5904, 0.9002], ["O", 0.4772, 0.9148, 0.9214], ["Ba", 0.0612, 0.3595, 0.6794], ["Ba", 0.9031, 0.9546, 0.3856], ["O", 0.4708, 0.4105, 0.5465], ["O", 0.2825, 0.9911, 0.7705], ["O", 0.8869, 0.2817, 0.557], ["O", 0.9904, 0.9042, 0.8962], ["O", 0.2328, 0.4505, 0.7908], ["O", 0.6292, 0.7726, 0.9965], ["Al", 0.5194, 0.8482, 0.0285], ["Ba", 0.2103, 0.1359, 0.8608], ["O", 0.0014, 0.3738, 0.1109], ["O", 0.7441, 0.2401, 0.1755], ["Ba", 0.8523, 0.1639, 0.7355], ["Ba", 0.1811, 0.6062, 0.6649], ["Al", 0.8761, 0.4631, 0.8087], ["Ba", 0.4763, 0.0987, 0.5047], ["O", 0.6144, 0.7016, 0.5774], ["Ba", 0.9442, 0.5814, 0.1536], ["O", 0.6452, 0.445, 0.0832], ["O", 0.792, 0.7429, 0.8002], ["O", 0.4331, 0.0371, 0.3176], ["Ba", 0.9807, 0.9237, 0.6957], ["O", 0.3368, 0.7333, 0.7525], ["O", 0.5232, 0.6578, 0.3088], ["Ba", 0.2642, 0.6406, 0.1789], ["O", 0.2878, 0.4908, 0.0605], ["O", 0.983, 0.5306, 0.7436], ["Ba", 0.4518, 0.3647, 0.0056], ["O", 0.9369, 0.979, 0.1852], ["Al", 0.1722, 0.5459, 0.4078], ["O", 0.6739, 0.1829, 0.4797], ["Ba", 0.4221, 0.087, 0.1119], ["O", 0.1328, 0.4513, 0.4997], ["O", 0.2363, 0.0289, 0.0389], ["Ba", 0.7593, 0.8588, 0.1611], ["O", 0.8618, 0.7998, 0.5156], ["Ba", 0.4986, 0.0548, 0.7924], ["Ba", 0.5367, 0.7819, 0.7398], ["O", 0.1105, 0.9462, 0.461]]}, "run_times": ["r²SCAN and HSE06 on the channel's crystal in our DFT code (8 atoms): 9 s on 16 vCPUs (AMD EPYC).", "melt and quench of the insulator on the channel with PET-MAD, 10 runs (224 atoms): 1,089 to 1,549 s each on 16 vCPUs (AMD EPYC).", "r²SCAN relaxation of the stack in our DFT code, 10 runs (224 atoms): 145 to 500 s each on 16 vCPUs (AMD EPYC, Intel Xeon).", "melt, quench and vibrations of the glass with PET-MAD, on its energy's gradient, 6 runs (90 atoms): 2,786 to 3,396 s each on 4 vCPUs (AMD EPYC).", "r²SCAN relaxation of the glass in our DFT code, 6 runs (90 atoms): 159 to 559 s each on 16 vCPUs (AMD EPYC).", "levels of the glass in our DFT code, once with HSE06 and twice with dielectric-dependent PBE0, 6 runs (90 atoms): 265 to 442 s each on 16 vCPUs (AMD EPYC)."]}